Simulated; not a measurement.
{"formula": "Cs3Cu2SnBr9", "space_group": "P-3m1", "property": "Mössbauer parameters", "of": {"nucleus": "119Sn"}, "method": {"name": "r²SCAN+rVV10", "program": "dft", "known_error": "In our tests its isomer shifts missed 27 measured ones by 0.12 mm/s on average, and its splittings were typically a quarter off, and too large for tin(II)."}, "notes": ["The parameters are for atoms at rest. Velocities are for the γ ray of 23.87 keV. The splitting has the sign of eQVzz, for the excited level's tabulated quadrupole moment Q of −132 mb (Stone, IAEA, INDC(NDS)-0833, 2021).", "The hyperfine field rests on the calculated magnetic order, leaves out its orbital and dipolar parts, and isn't given as a value. At Sb in Pd₂MnSb it was 15% too large (Phys. Rev. C 13, OSTI 7362589).", "The isomer shift is against CaSnO₃ or SnO₂, from the density at the nucleus by a straight line that is fitted to the measured shifts of 27 sites. How well it ranks similar crystals hasn't been tested.", "Spin–orbit coupling is left out, which can move the gradients at and beside Sn. In our tests it moved some heavy elements' by next to nothing, and Bi's in Bi₂Se₃ by over half.", "The gradients are those of the magnetic state, whose order, uneven filling of the orbitals or slight distortion can give a site a gradient or an asymmetry that the structure's symmetry forbids.", "The remaining notes are on the crystal's structure and ground state.", "r²SCAN binds monovalent Cu in halides too weakly against divalent Cu and the metal, by 0.3 to 0.5 eV for each Cu atom in our tests against measurement. So it makes the real CuCl, CuBr and CuI unstable, and halides with less Cu too stable.", "Without a U, r²SCAN+rVV10 can turn an insulating oxide or halide with moments into a metal.", "r²SCAN+rVV10 can give a metal moments that are too large, or that the real one lacks, and can choose the wrong order."], "caution": "The crystal's structure or ground state is in some doubt; see the notes after the results.", "values": {"sites": {"Sn": {"isomer_shift_mm_per_s": 2.46, "quadrupole_splitting_mm_per_s": -0.03, "Vzz_1e21_V_per_m2": 0.41, "asymmetry": 0, "Vzz_axis": "along c", "contact_hyperfine_field_T": null}}}, "structure": {"cell": {"a": 7.514, "c": 9.227}, "sites": [["Cs", "1a", 0, 0, 0], ["Cs", "2d", "1/3", "2/3", 0.3246], ["Cu", "2d", "1/3", "2/3", 0.8571], ["Sn", "1b", 0, 0, 0.5], ["Br", "3e", 0.5, 0, 0], ["Br", "6i", 0.1716, 0.8284, 0.6707]], "relaxed_in": "r²SCAN+rVV10", "starting_structure": "a calculated one from the Alexandria database"}, "ground_state": {"method": "r²SCAN+rVV10", "program": "dft", "energy_above_hull_meV_per_atom": 30, "magnetic_order": "ferromagnetic", "kind_of_order_is_decided_in_this_method": false}, "notes_on_the_results": {"notes": ["At Sn the calculation gives a contact hyperfine field of −29.3 T, counted as positive along the crystal's net spin moment.", "By Löwdin's projections, Sn's valence shell holds 1.51 s and 1.75 p electrons, of which the p orbital along the axis of Vzz holds 0.58 electrons, and the two across it 0.58 each on average. These counts move charge from anions to cations, so they compare only between sites with like neighbours, and to about 0.03 electron. In our tests an imbalance of under 0.2 electron followed the gradient poorly. In a few test crystals an s electron was worth about +3.6 mm/s of shift, and a p electron −0.4.", "The remaining notes are on the crystal's structure and ground state.", "The magnetic order is undecided, since the lowest states are too close to rank with confidence.", "The ground state's Fermi level lies about 1.2 eV below a gap of about 0.9 eV, with 2 holes between them for every 15 atoms."]}, "run_times": {"this_property": ["r²SCAN+rVV10 single point with electric field gradients, 2 runs (15 atoms, spin-polarised): 57 s (288 k-points) and 1.8 min (525 k-points) on 16 vCPUs (Intel Xeon).", "r²SCAN+rVV10 single point (15 atoms, 288 k-points, spin-polarised): 62 s on 16 vCPUs (Intel Xeon).", "Together these used 61 vCPU-minutes."]}}